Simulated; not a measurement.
{"formula": "Ti3Mo", "space_group": "Immm", "property": "relaxed structure and formation energy", "method": {"name": "r²SCAN", "program": "dft", "known_error": "On alloys and other crystals with few anions or none in our tests, it missed measured formation enthalpies by 0.05 eV per atom and volumes by 1.5% on average. Its competing phases and elements may have used any of our builds. Put on one zero, their energies agreed within 0.13 meV per atom in nine of ten, but about one magnetic run in fifty ended in another state."}, "notes": ["A learned potential took the relaxation's first steps, and DFT finished it. No distortion of lower symmetry was looked for, except any that an order of spins or orbitals brings, so the crystal may be unstable against one.", "The hull is built from a list of measured and predicted phases of these elements, in the same method. Most of those were relaxed by a learned potential and then loosely by DFT, which in a few left the potential's cell as it was.", "In our tests the cohesive energies of 22 transition metals missed by 0.4 eV per atom on average, and a compound carries its elements' errors in proportion.", "The states at the Fermi level are averaged over about 0.1 eV.", "A label such as Ti1 counts that element's sites, in the structure's order.", "The formation energy is relative to ω-Ti (lower in r²SCAN than its usual form) and bcc Mo."], "structure": {"cell": {"a": 3.194, "b": 4.567, "c": 9.115}, "sites": [["Ti", "2a", 0, 0, 0], ["Ti", "4j", 0.5, 0, 0.2763], ["Mo", "2c", 0.5, 0.5, 0]], "relaxed_in": "r²SCAN", "before_relaxation": {"source": "a guess, made by putting other elements into another crystal's structure, and relaxing or resizing it with learned potentials", "space_group": "Immm", "cell": {"a": 3.207, "b": 4.605, "c": 9.125}, "sites": [["Ti", "2a", 0, 0, 0], ["Ti", "4j", 0.5, 0, 0.2806], ["Mo", "2c", 0.5, 0.5, 0]]}}, "values": {"formation_energy_eV_per_atom": -0.047, "energy_above_hull_meV_per_atom": 18, "cohesive_energy_eV_per_atom": 4.97, "band_gap_eV": 0.0, "states_at_fermi_level_per_eV_per_atom": 1.21, "unenhanced_sommerfeld_coefficient_mJ_per_K2_per_mol_of_atoms": 2.85, "density_g_per_cm3": 5.98, "volume_Å3_per_atom": 16.62, "magnetic_order": "none", "dimensions_of_bonding": 3, "is_polar": false, "nearest_neighbours_Å": {"Ti–Mo": 2.59}, "neighbours": {"Ti1": "4 Mo at 2.79 Å and 10 Ti (4 at 2.98, 4 at 3.06 and 2 at 3.19 Å)", "Ti2": "4 Mo (2 at 2.59 and 2 at 3.40 Å) and 10 Ti at 2.83 to 3.19 Å", "Mo": "12 Ti (4 at 2.59, 4 at 2.79 and 4 at 3.40 Å) and 2 Mo at 3.19 Å"}, "lowest_mixture_of_other_formulas": [{"formula": "Ti2Mo", "space_group": "C2/m", "share_of_atoms": 0.75, "formation_energy_eV_per_atom": -0.087, "structure_is_by_analogy": true}, {"formula": "Ti", "share_of_atoms": 0.25}], "energy_above_that_mixture_meV_per_atom": 18}, "measured": ["Measured on Ti0.75Mo0.25 (alloy, β (bcc), Im-3m): Sommerfeld coefficient 7 mJ/(K²·mol of atoms).", "Measured on Ti0.75Mo0.25 (alloy, Im-3m): Sommerfeld coefficient 7 mJ/(K²·mol of atoms) (quenched, nominal composition, low-temperature specific heat)."], "notes_on_the_results": {"notes": ["Another structure of this formula, one from OQMD in space group Cmcm, lies 35 meV per atom above the crystal.", "The relaxed crystal is itself among the listed phases, one built by analogy with a form of Zr₃Mo.", "No lower state came from starting with parallel or opposed spins."]}, "run_times": {"relaxation_and_ground_state": ["The learned potential PET-MAD, first guess at the structure, which DFT may not use (4 atoms): 12 s on 4 vCPUs (Intel Xeon).", "r²SCAN single point, 16 runs: from 6 s (4 atoms, 480 k-points, light settings) to 30 s (8 atoms, 240 k-points, spin-polarised, light settings) on 4 vCPUs, summing to 3.9 min.", "r²SCAN relaxation (4 atoms, 512 k-points, 6 steps): 12 s on 4 vCPUs (AMD EPYC).", "r²SCAN relaxation (4 atoms, 3,456 k-points, 6 steps): 17 s on 16 vCPUs (AMD EPYC).", "r²SCAN single point with band energies (4 atoms, 648 k-points, bands at 478 k-points): 10 s on 4 vCPUs (AMD EPYC).", "Together these used 23 vCPU-minutes."]}}